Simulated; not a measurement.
{"formula": "VFe4AlSi2", "space_group": "R-3m", "property": "spin–orbit splittings at the band edges", "method": {"name": "r²SCAN with spin–orbit coupling", "program": "dft", "known_error": "In our tests on 11 semiconductors with no atom heavier than tellurium, r²SCAN's split-off energies were typically 5% under the measured ones (in Carrier and Wei, arXiv:cond-mat/0403409), while its gaps are usually too narrow, and its spin splittings have had only one test against measurement (Sakano et al., arXiv:1205.3005)."}, "notes": ["The bands, and so the gap, were made self-consistent with spin–orbit coupling, with no atom moved.", "The crystal has an inversion, which with time reversal keeps every level twofold, so no band's spins are split.", "Coordinates of k are in the reciprocal axes of the conventional cell.", "The remaining notes are on the crystal's structure and ground state.", "In an intermetallic compound, boride, carbide or silicide of a transition metal, the gap in r²SCAN can be too wide as well as too narrow."], "values": {"r²SCAN_gap_without_the_coupling_eV": 0.68, "r²SCAN_gap_with_the_coupling_eV": 0.67, "valence_top_at": "Γ", "conduction_bottom_at": "zone-boundary point k = (0, 0.5, 1)", "valence_spin_splitting_meV": 0, "valence_spin_splitting_coefficient_α_eV_Å": 0, "conduction_spin_splitting_meV": 0, "conduction_spin_splitting_coefficient_α_eV_Å": 0}, "structure": {"cell": {"a": 3.92, "c": 19.24}, "sites": [["V", "3a", 0, 0, 0], ["Fe", "6c", 0, 0, 0.1236], ["Fe", "6c", 0, 0, 0.3732], ["Al", "3b", 0, 0, 0.5], ["Si", "6c", 0, 0, 0.2486]], "relaxed_in": "r²SCAN", "starting_structure": "a guess, made by putting other elements into another crystal's structure, and relaxing or resizing it with learned potentials"}, "ground_state": {"method": "r²SCAN", "program": "dft", "energy_above_hull_meV_per_atom": 0, "magnetic_order": "none"}, "notes_on_the_results": {"notes": ["Without the coupling, the valence edge at Γ has three levels within 14 meV. With it, the second pair of levels there lies 13 meV lower than the first, and the third 25 meV lower. The closest fit to one threefold level has a split-off energy of 15 meV. That doesn't count as a value, since unrelated levels can fit so small an energy by chance.", "Without the coupling, the conduction edge at the zone-boundary point k = (0, 0.5, 1) has three levels within 140 meV. With it, the second pair of levels there lies 60 meV higher than the first, and the third 145 meV higher. The closest fit to one threefold level has a split-off energy of 34 meV. That doesn't count as a value, since unrelated levels can fit so small an energy by chance."]}, "run_times": {"this_property": ["r²SCAN+SOC single point with band energies (8 atoms, 196 k-points, with a search for the band edges over many further k-points): 9 s on 16 vCPUs (AMD EPYC)."]}}